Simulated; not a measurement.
{"formula": "MnCuAl2", "space_group": "P4/mmm", "property": "magnetic ground state among collinear orders", "method": {"name": "r²SCAN", "program": "dft", "known_error": "On metals of V to Ni other than oxides and halides in our tests, it told rightly whether a magnet has a net moment or is an antiferromagnet in 82 of 96, made strong magnets' net moments 14% too large on average, and gave moments to 13 of 22 that have no magnetic order. Its competing phases and elements may have used any of our builds. Put on one zero, their energies agreed within 0.13 meV per atom in nine of ten, but about one magnetic run in fifty ended in another state."}, "notes": ["The moments are spins alone, and a site's is that within a sphere whose radius is about 0.4 of its atom's shortest bond.", "Moments that are too large can reverse the polarisation's sign, as they do in iron.", "In our tests r²SCAN made most magnetic metals' net moments too large, a few by over half. A weak moment can be several times too large, and even a large one may not be real."], "caution": "Some of these results are doubtful; see the notes after them.", "values": {"magnetic_order": "ferromagnetic", "kind_of_order_is_decided_in_this_method": true, "net_moment_μB_per_formula_unit": 2.83, "magnetisation_T": 0.62, "site_moments_μB": {"Mn": 3.05, "Cu": -0.03, "Al": -0.08}, "spin_polarisation_at_fermi_level_percent": -24, "list_of_orders": [{"order": "parallel spins", "energy_meV_per_magnetic_atom": 0}, {"order": "spins opposed in half of the Mn–Mn pairs at 3.47 Å and none at 3.92 Å", "energy_meV_per_magnetic_atom": 64}, {"order": "spins opposed in all of the Mn–Mn pairs at 3.47 Å and all at 3.92 Å", "energy_meV_per_magnetic_atom": 134}, {"order": "spins opposed in all of the Mn–Mn pairs at 3.47 Å and none at 3.92 Å", "energy_meV_per_magnetic_atom": 149}]}, "structure": {"cell": {"a": 3.915, "c": 3.468}, "sites": [["Mn", "1a", 0, 0, 0], ["Cu", "1c", 0.5, 0.5, 0], ["Al", "2e", 0, 0.5, 0.5]], "relaxed_in": "r²SCAN", "starting_structure": "a calculated one from the Alexandria database"}, "ground_state": {"method": "r²SCAN", "program": "dft", "energy_above_hull_meV_per_atom": 0}, "notes_on_the_results": {"notes": ["By their coarse meshes of k-points, the list's energies can be several meV off.", "The polarisation is averaged over about 0.1 eV, and is negative since it favours the minority spin.", "The crystal's relaxation began in space group Cmmm with 4 atoms in the primitive cell, and ended within 0.03 Å of the higher symmetry of space group P4/mmm.", "This is the lowest state found from 13 collinear starts. The list's distances and energies, per Mn, are from rougher runs with fewer k-points, on the structure relaxed from parallel spins. With the two compared states relaxed and with the full k-points, the best other state of short period (spins opposed in all of the pairs at 3.47 Å and none at 3.92 Å) lies 117 meV per Mn higher. An order that turns over less often, as with two layers up and two down, or unevenly, as with one spin in four, lies closer to parallel spins, at +59 meV per Mn with the full k-points, but isn't counted as the best other state. The list leaves out further states, from +156 up."]}}